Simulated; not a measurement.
{"formula": "Mg2Mn3O8", "space_group": "R-3m", "property": "orbital make-up of the electronic states", "method": {"name": "r²SCAN+U (U = 1.7 eV on Mn), with Löwdin's projections of the states", "program": "our DFT code", "known_error": "In our tests on eleven compounds of Cr to Ni, VASP's U, which acts on other orbitals than our DFT code's, gave the d states 1 to 9 points more of the valence edge, in one made the lowest empty state another band's, and moved the d states' centre up by up to 0.4 eV and the anion's p down by up to 0.6 in the five where those were compared, while another choice of orbitals often changes a share by 10 to 60% of itself."}, "notes": ["Our DFT code projects the states on free atoms' orbitals, made orthogonal by Löwdin's method, and our own script averages over energy, so counts and shares are approximate.", "A shell's centre is the mean energy of the middle 80% of its filled states, over all its element's atoms, and its marks are the means around their 10% and 90% points. Its count includes its share of the bonds, so a formally empty shell has one too.", "What a shell has below the lowest energy that is counted, as in the 2s bands of N, O and F, is left out, so its count can be short.", "Energies are from the valence-band top, and states are counted down to −12 eV. A shell may have gaps between its marks, so its centre is a mean and needn't be a level. Weight in a distant band can pull a mark far out, and the centre too.", "The U lowers the filled states of the shell that it acts on and raises the empty ones, so these figures depend on its size.", "The shares of the highest filled and the lowest empty state are means over any states that are degenerate with them. Those within 0.3 eV can differ, since a flatter band nearby can outweigh that state.", "The rest of the states lies in shells that aren't named, such as most elements' outer s, or in no orbital, as between the atoms. Most metals' empty p shells aren't projected on, so their neighbours' counts and shares take in part of that weight.", "The remaining notes are on the crystal's structure and ground state.", "In our tests on oxides, the gap in r²SCAN with a U missed measured ones by 0.5 eV on average, and was about as often too wide as too narrow.", "r²SCAN+U can choose the wrong magnetic order, or give one to a crystal that really has none."], "structure": {"cell": {"a": 5.651, "c": 14.318}, "sites": [["Mg", "6c", 0, 0, 0.3511], ["Mn", "9d", 0.5, 0, 0.5], ["O", "6c", 0, 0, 0.0986], ["O", "18h", 0.1539, 0.8461, 0.2412]], "relaxed_in": "r²SCAN+U (U = 1.7 eV on Mn)", "starting_structure": "a guess, made by putting other elements into another crystal's structure, and relaxing or resizing it with learned potentials"}, "values": {"filled_shells": {"Mn 3d": {"electrons_per_atom": 4.8, "centre_eV": -3.76, "lower_mark_eV": -5.8, "upper_mark_eV": -1.2}, "O 2p": {"electrons_per_atom": 5.1, "centre_eV": -2.65, "lower_mark_eV": -5.0, "upper_mark_eV": -0.5}}, "shares_within_0.3_eV_of_the_valence_band_top_percent": {"O 2p": 89, "Mn 3d": 9, "the rest": 2}, "shares_within_0.3_eV_of_the_conduction_band_bottom_percent": {"Mn 3d": 56, "O 2p": 35, "the rest": 9}, "shares_of_the_highest_filled_state_percent": {"O 2p": 87, "Mn 3d": 12, "the rest": 1}, "shares_of_the_lowest_empty_state_percent": {"Mn 3d": 58, "O 2p": 31, "the rest": 11}, "other_spins_edge_below_the_valence_band_top_eV": 0.17, "other_spins_edge_above_the_conduction_band_bottom_eV": 0.32, "top_and_bottom_have_opposite_spins": false}, "ground_state": {"method": "r²SCAN+U", "program": "our DFT code", "energy_above_hull_meV_per_atom": 0, "magnetic_order": "ferromagnetic"}, "run_times": {"this_property": ["Our DFT code, r²SCAN+U single point with density of states (13 atoms, 6×6×6 k-mesh, 12×12×12 k-mesh for the density of states, spin-polarised): 27 s on 16 vCPUs (AMD EPYC)."]}}